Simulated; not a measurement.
{"formula": "La6GaSn2", "space_group": "P-62m", "property": "a calculation that gave no result", "of": {"calculation": "magnetocrystalline anisotropy", "settings": {"functional": "r2SCAN", "self-consistent": false}}, "method": {"name": "magnetocrystalline anisotropy, for the crystal as relaxed in r²SCAN", "program": "dft"}, "notes": ["The remaining notes are on the crystal's structure and ground state.", "r²SCAN can give a metal moments that are too large, or that the real one lacks, and can choose the wrong order."], "structure": {"cell": {"a": 8.704, "c": 4.603}, "sites": [["La", "3f", 0.4133, 0, 0], ["La", "3g", 0.7538, 0, 0.5], ["Ga", "1a", 0, 0, 0], ["Sn", "2d", "1/3", "2/3", 0.5]], "relaxed_in": "r²SCAN", "starting_structure": "a calculated one from the Alexandria database"}, "ground_state": {"method": "r²SCAN", "program": "dft", "energy_above_hull_meV_per_atom": 0, "magnetic_order": "ferromagnetic"}, "notes_on_the_results": {"notes": ["The anisotropy is not settled, since the spins' response to spin–orbit coupling could not be solved.", "The remaining notes are on the crystal's structure and ground state.", "The crystal's relaxation began in space group Amm2 with 9 atoms in the primitive cell, and ended within 0.03 Å of the higher symmetry of space group P-62m."]}, "run_times": {"this_calculation": ["r²SCAN single point with force-theorem magnetic anisotropy, stopped by an error (9 atoms, 150 k-points, spin-polarised): 87 s on 16 vCPUs (AMD EPYC)."]}}